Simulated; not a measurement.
{"formula": "YbPdBi", "space_group": "F-43m", "property": "Bader charges", "method": {"name": "r²SCAN+rVV10, with Bader's analysis of the density", "program": "our DFT code", "known_error": "In our tests on over 100 crystals, our DFT code's and VASP's mean charges of an element differed by 0.01 e in the median, and by about 0.3 e at most, in perchlorates, where our DFT code's match a calculation with all the electrons."}, "notes": ["A Bader charge is not an oxidation state: in a salt it's usually smaller, and in an alloy it also counts how the atoms share the space.", "Our own script averages the atoms' charges, and gives any maximum of the density on a bond between two like atoms of a non-metal or metalloid to those atoms.", "Electrons between the atoms, as in an electride, count as an atom's unless the density has a maximum there.", "The values leave out spin–orbit coupling.", "The remaining notes are on the crystal's structure and ground state.", "r²SCAN binds trivalent Yb too weakly, by about 0.6 eV for each Yb atom beyond its usual error, and divalent YbCl₂ by 0.4, in our tests against measurement. It also puts Yb's filled 4f levels too high, which narrows the gap of a compound of divalent Yb or closes it.", "r²SCAN+rVV10 can give a metal moments that are too large, or that the real one lacks, and can choose the wrong order."], "caution": "The crystal's structure or ground state is in some doubt; see the notes after the results.", "values": {"mean_charges_e": {"Yb": 1.5, "Pd": -0.99, "Bi": -0.5}, "mean_basin_volumes_Å3": {"Yb": 16.8, "Pd": 23.7, "Bi": 33.4}}, "structure": {"cell": {"a": 6.662}, "sites": [["Yb", "4a", 0, 0, 0], ["Pd", "4c", 0.25, 0.25, 0.25], ["Bi", "4b", 0.5, 0.5, 0.5]], "relaxed_in": "r²SCAN+rVV10", "starting_structure": "a calculated one from the Materials Project"}, "ground_state": {"method": "r²SCAN+rVV10", "program": "our DFT code", "energy_above_hull_meV_per_atom": 0, "magnetic_order": "antiferromagnetic", "kind_of_order_is_decided_in_this_method": false}, "notes_on_the_results": {"notes": ["The remaining notes are on the crystal's structure and ground state.", "Learned potentials relaxed some other structures of this formula and put them higher, and DFT didn't calculate them, so one may still be lower.", "The magnetic order is undecided, since the lowest states are too close to rank with confidence.", "Spin–orbit coupling takes the ground state's density of states at the Fermi level from 2.07 to 4.07 per eV per atom. So large a change may come from a sharp peak, and is then unreliable.", "Spin–orbit coupling takes the ground state's largest spin moment from 0.38 to 0.26 μB."]}, "run_times": {"this_property": ["Our DFT code, r²SCAN+rVV10 single point with Bader charges (12 atoms, 864 k-points, spin-polarised): 19 min on 16 vCPUs (AMD EPYC)."]}}